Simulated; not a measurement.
{"fragment": "NH", "formula": "HN", "face": "NiSi₂(111)", "about": "Part of a network of reactions for the thermal atomic layer deposition of NiSi2 on itself. The slab was cut from the crystal at rev-vdW-DF2's lattice (a = 5.437 Å), and is 10.9 Å thick, with its lowest 50% of atoms held and Si outermost. In rev-vdW-DF2 it had the lowest surface energy of 18 endings of 9 low-index faces that aren't polar, each in its smallest cell, at chemical potentials midway between those of the film's equilibria with its two neighbouring solids. In rev-vdW-DF2's tests of this slab with Cl, CO and an adatom, a finer k-mesh than the energies' moved an energy of adsorption by up to 0.02 eV (2.5%), a wider cell (where the site was the same) by 0.009 eV (1.1%), and more held layers by 0.01 eV (1.2%), where the percentages are of those energies' mean size.", "method": "Plane-wave PAW DFT. rev-vdW-DF2 made the structures and vibrations, from starts that learned potentials proposed, and r²SCAN+rVV10, optB88-vdW and RPBE are single points on those structures. optB88-vdW is close kin to rev-vdW-DF2, so their agreement shows little, and RPBE has no dispersion, so it binds large fragments too weakly. A star marks what is adsorbed. Each fragment is alone in its cell on a clean face, where a film that grows is crowded and rough. Energies are electronic, with no zero-point energy unless they say so. The slab is Ni36Si72, with its lowest 54 atoms held, in a cell of 1.15 nm² by 25 Å, with a dipole correction. Its k-mesh is 2×2 shifted for structures and 3×3 shifted for energies, which are extrapolated from a Gaussian smearing of 0.2 eV. Each energy had a search for lower electronic states. rev-vdW-DF2's also tested for a magnet, and the other methods have spin only where it found one. Free molecules and solids were relaxed in rev-vdW-DF2 too, in cells and meshes of their own, and each method has one cutoff for them and the slab. Atoms count as bonded within 1.22 times the sum of their covalent radii plus 0.1 Å, and hollows of different stacking aren't told apart. Wavenumbers are with the slab held still, so by the reduced mass the stretch of a bond to one of its atoms is too low, by up to about half where that atom is much the lighter.", "search": "The learned potential PET-MAD relaxed 32 starts, which were made by docking it at random sites. It then tried 16 changes to the lowest. Another learned potential relaxed 48 more starts. DFT relaxed 2 of the proposed structures.", "known_errors": ["Against 9 binding energies of H, O and small molecules on Ru, Rh and Ir, derived from measurements, the mean absolute error was 0.33 eV (29% of the mean size) in rev-vdW-DF2, 0.49 (43%) in r²SCAN+rVV10, 0.33 (29%) in optB88-vdW and 0.29 (25%) in RPBE. In rev-vdW-DF2, all of them were too strong. RPBE's error is mostly that of NH₃ and two alkanes, which it binds too weakly or not at all. In rev-vdW-DF2, 7 differences between them of over 0.2 eV (0.61 on average) were 25% off, and 100% had the right sign. So rev-vdW-DF2 missed our pass mark (0.2 eV and 25%, with differences under 50% off and 85% right in sign). Trends between faces are barely tested. No measured case had a halogen, a precursor or a large ligand, or was on Mo or a compound.", "A random 75 early fragments were searched again, about three times as hard and from another seed. In rev-vdW-DF2 that found a state over 0.1 eV lower (3% of a mean formation energy) in 6 of them, by at most 0.8 eV. The larger ones among them had had about 50 to 65 starts on PET-MAD, where later ones have 112."], "formation_energy_eV": {"reaction": "NH3(g) → NH* + H2(g)", "rev-vdW-DF2": 0.39, "r²SCAN+rVV10": 0.58, "optB88-vdW": 0.28, "RPBE": 0.8, "range": "0.52 eV, 101% of their mean size (0.30 eV without RPBE)", "signs": "agree"}, "in_rev-vdW-DF2": {"bonded": "N to 1 Ni and 2 Si", "bonds_to_the_slab_Å": {"N1–Si(s)": [1.89, 1.89], "N1–Ni(s)": [2.08]}, "own_bonds_Å": {"N1–H2": 1.03}, "bader_charge_e": -1.28, "bader_charges_e": {"N1": -1.65, "H2": 0.37}, "work_function_eV": {"clean": 4.74, "with_it": 4.59}, "d_band_centre_of_the_bonded_atoms_when_clean_eV": -2.67, "largest_move_of_a_slab_atom_Å": 0.33, "wavenumbers_cm-1": "291 360 485 698 993 3330", "poses_and_their_eV_above_it_on_the_structures_mesh": [["N to 1 Ni and 2 Si", 0.0], ["N to 1 Ni and 1 Si", 0.19]], "structure_Å": "N1 0.00 0.00 1.00; H2 -0.57 -0.34 1.78; Ni(s) -0.75 -0.43 -0.89; Si(s) -0.49 1.64 0.19; Si(s) 1.17 -1.24 0.19"}, "run_times": ["a search for a fragment's poses with the learned potential PET-MAD (110 atoms): 158 s on 16 vCPUs (AMD EPYC).", "relaxations with a learned potential, and not DFT (110 atoms): 6 s on one shared H100.", "rev-vdW-DF2 relaxation of a slab, 3 runs (108 to 110 atoms): 33 to 81 s each on 16 vCPUs (AMD EPYC).", "rev-vdW-DF2 single point on a slab, with a search for lower electronic states, 3 runs (108 to 110 atoms): 17 to 294 s each on 16 vCPUs (AMD EPYC).", "r²SCAN+rVV10 single point on a slab, with a search for lower electronic states, 2 runs (108 to 110 atoms): 129 to 141 s each on 16 vCPUs (AMD EPYC).", "optB88-vdW single point on a slab, with a search for lower electronic states, 2 runs (108 to 110 atoms): 29 to 42 s each on 16 vCPUs (AMD EPYC).", "RPBE single point on a slab, with a search for lower electronic states, 2 runs (108 to 110 atoms): 36 to 41 s each on 16 vCPUs (AMD EPYC).", "rev-vdW-DF2 force constants of an adsorbate by finite differences in the DFT code (110 atoms): 152 s on 16 vCPUs (AMD EPYC)."]}